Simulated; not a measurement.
{"title": "HF breaking the Ge–Ge dimer bond of (*Ge)₂(*GeH)GeF, with a second HF as the proton's relay, on Ge(100)-(2×1), with one H on each dimer atom", "sort": "cleavage of a dimer bond", "process": "chemical etching, by neutral molecules or atoms in a vacuum, with no ions, light or solvent", "equation": "(*Ge)₂(*GeH)GeF + HF(g) + HF(g) → (*Ge)₂GeF₂ + *GeH₂ + HF(g)", "notation": "A star marks an atom that is bound to the rest of the solid, a dot a dangling bond, and (g) one molecule or atom in the gas.", "surface": "Ge(100)-(2×1), with one H on each dimer atom. On the reacting Ge atom, F took the place of H.", "molecules": ["HF, hydrogen fluoride"], "series": [{"series": "A molecule breaks one of a surface atom's bonds (the etchant: HF; the surface: Ge(100)-(2×1), with one H on each dimer atom; the site: 1; the bond: to *GeH (a dimer bond); the atom's end groups: F; the atom's bonds to the solid: 3)", "what_changes": "the proton's relay", "here": "HF"}, {"series": "A molecule breaks one of a surface atom's bonds (the etchant: HF; the proton's relay: HF; the surface: Ge(100)-(2×1), with one H on each dimer atom; the site: 1; the atom's end groups: F; the atom's bonds to the solid: 3; the kind of bond: one to the solid)", "what_changes": "the bond", "here": "to *GeH (a dimer bond)"}, {"series": "A molecule breaks one of a surface atom's bonds (the etchant: HF; the proton's relay: HF; the atom's end groups: F; the atom's bonds to the solid: 3; the kind of bond: one to the solid)", "what_changes": "the surface and its site, and where an atom has unlike bonds the one that breaks", "here": "Ge(100)-(2×1), with one H on each dimer atom; site 1; (*Ge)₂(*GeH)GeF; bond to *GeH (a dimer bond)"}, {"series": "A molecule breaks one of a surface atom's bonds (the etchant: HF; the proton's relay: HF; the surface: Ge(100)-(2×1), with one H on each dimer atom; the site: 1; the atom's end groups at first: F; the kind of bond: one to the solid; the earlier steps' gas: HF)", "what_changes": "the number of earlier steps on that atom, and where an atom has unlike bonds the one that breaks", "here": "0, (*Ge)₂(*GeH)GeF, bond to *GeH (a dimer bond)"}], "method": {"slab": "The slab was cut from the bulk crystal, with 7 atomic layers and an H-capped back. The lowest 2 layers and their H are held. For this record DFT relaxed all but the 32 held atoms of the slab's 80 (Ge₅₆H₂₃F), in a periodic cell of 11.31 by 11.31 Å at 90° (1.28 nm²) that is 27.5 Å high. The cell's sides and the held atoms' places were set beforehand, with our DFT code, another plane-wave PAW code.", "dft": "Plane-wave PAW DFT in VASP 6.6.1, with a cutoff of 500 eV, a 2×2 mesh of k-points shifted from Γ by 0.5 and 0.5 of a step, Gaussian smearing of 0.01 eV and a dipole correction. Each gas is one molecule in a box, at the same cutoff. The PAW datasets are VASP's F_GW_new, Ge_GW, Ge_d and H_GW, whose projectors are applied in real space on slabs. Of an element's two, the one with the d shell as valence is for its atoms in the bonds that the search named, those that leave, those bound to N, O or F before the step, and a gas's. Structures were converged on r²SCAN+rVV10's own forces, to 0.03 eV/Å unless a doubt says otherwise, by our optimiser, in which a learned potential only chooses the next point. Each energy is then a single point from a fresh start, with its total moment held at a whole number. Where a closed shell on a slab had orbitals that polarise easily, or a narrow gap, a start with opposed moments was tried too, and a triplet if that won, if the gap was narrow or, in r²SCAN+rVV10, if one atom had filled and empty levels close together. A molecule with a small gap was tried at other total moments. Other methods began from r²SCAN+rVV10's moments, and on a slab kept an open shell's total. The lowest state is given, and that search can miss a lower one. The values in HSE06-D3(BJ), rev-vdW-DF2 and RPBE are such single points on r²SCAN+rVV10's structures, and not those methods' own minima or saddles. RPBE has no dispersion term, so can put a state that dispersion binds, as it does a large adsorbed molecule, far too high. Short launches in RPBE start each run, seed its spins, and print the charges of r²SCAN+rVV10's orbitals, which they then hold still. Their energies and forces, of which VASP can warn, aren't used. HSE06's exact exchange is on VASP's coarser grid (PRECFOCK = Fast), which by an estimate puts about 1% of such cases off by 0.02 to 0.05 eV, or over 10% of a small value.", "search": "Paths were searched with the potential PET-MAD (PET-MAD-S 1.6, learned from r²SCAN without spin), with D3(BJ) added. From 1 choice of reacting atoms it relaxed 178 poses with the bonds half made, tried to climb from 26 of them to saddles, and drove the bonds from 16 other starts, and found 14 paths, repeats included. 2 of the lowest paths were then tried in DFT. The record gives one that runs downhill from the gas if there is one, and otherwise the lowest, preferring those without side reactions. Each saddle has a negative curvature in DFT, and was followed down on both sides. A lower path, or another reaction altogether, may exist. Any barrier between the gas and the path's start wasn't searched for in DFT. Beside those counts, a second search from 36 new starts, with another learned potential, offered DFT two further paths. The path that is given came from it. The lowest product was also sought by a second search, from new starts.", "clusters": "A value “on a cluster” is the slab's in HSE06-D3(BJ), plus the named method's less HSE06-D3(BJ)'s on H15F3Ge9, which is cut from each structure around the reacting atoms, with H on its 12 cut bonds. A gas is its own cluster. Those runs are PySCF's, all-electron and scalar-relativistic (X2C), with density fitting and no counterpoise correction. The functionals are in x2c-TZVPPall with added diffuse functions, and the VV10 and rVV10 terms are evaluated on densities that were converged without them. Whatever the cluster leaves out, such as most of a molecule's binding by dispersion, stays the hybrid's. As a test of the cut, the change from r²SCAN+rVV10 to HSE06-D3(BJ) in the barrier differs by 0.01 eV between cluster and slab, or 1% of that value. In six steps of deposition, ωB97M-V's values on a cluster lay a mean 0.07 eV (6%) from its values on the whole slab in our DFT code, mostly binding more, and 0.19 eV (25%) for one adsorption.", "zero_point_terms": "They are harmonic, from the vibrations of 12 atoms at and around the reacting bonds, with all the others held. DFT's are from central differences of 0.03 Å, which soften the turning of an X–H, so that a free H₂'s or HF's reads up to about 200i cm⁻¹. "}, "known_errors": ["Where 17 saddles from the same search were set against experiments, mostly for small molecules on silicon and metals, r²SCAN+rVV10's energy from the gas was off by 0.38 eV on average (70% of their mean size), and too low in 16. Against seven measured activation energies of eliminations from silanes, halodisilanes and germanes in the gas, r²SCAN+rVV10 with zero-point terms was off by 0.18 eV on average (8%), and missed our mark on the changes between like reactions (0.28 eV off, or about 100% of their mean size). On those molecules ωB97M-V (7%) and CCSD(T) (5%) met our marks. The highest step of one atom's removal didn't predict the measured activation energies of eight whole etches of Si and SiO₂, and missed our mark. Three of those, all by halogens or their atoms, had a stage for which no path to a stable product was found, and the other five were off by 0.8 eV on average (about 80%). These checks, and any counts of repeated searches, are from calculations in our DFT code, another code. The quickest 26 of 28 steps that were searched afresh in both codes had the same sort of outcome, though in one a search found only a part of the path. Their r²SCAN+rVV10 barriers and other energies differed by a mean 0.018 eV (under 2%), and by at most 0.05 eV but for two reaction energies (0.13 and 0.28 eV), whose searches probably found different products. The other 2 weren't compared.", "In a random 44 steps with a whole barrier, a harder search from another seed moved that by a mean 0.04 eV (3%), and lowered no highest saddle by over 0.05 eV, but in two it found only a barrier 0.3 or 0.5 eV (5 or 48%) higher. Of eight with a partial or stray path, it lowered one by 1.05 eV (75% of those barriers' mean). Of 11 with no barrier, it gave a saddle in one. ", "Energies are electronic ones, extrapolated to no smearing, with no zero-point, thermal or entropy terms and no spin–orbit coupling. They hold for this slab and coverage, and the slab's size wasn't varied for this case."], "doubts": ["Some of these results are doubtful; see the notes after them."], "reacting_bonds": {"mechanism_searched": "The reacting Ge atom gains F, and the Ge atom from which it parts gains H. The proton goes by way of a second HF, which takes it and gives up one of its own.", "site_and_mechanism": "by a relay", "bonds_to_form": ["Ge49–F81", "F83–H82", "Ge52–H84"], "bonds_to_break": ["F81–H82", "F83–H84", "Ge49–Ge52"]}, "outcome": "One saddle was found on the path.", "values": [{"quantity": "barrier", "definition": "The energy of the saddle less that of the adsorbed complex. The path itself starts 0.47 eV above the latter, and no barrier between those two was calculated.", "eV": {"r²SCAN+rVV10": 1.59, "HSE06-D3(BJ)": 1.73, "rev-vdW-DF2": 1.47, "RPBE": 1.65, "ωB97M-V on a cluster": 1.79}, "agreement": "The slab's 3 methods with dispersion span 0.26 eV, or 16% of r²SCAN+rVV10's value.", "zero_point_term_to_add_eV": {"r²SCAN+rVV10": -0.08}}, {"quantity": "saddle's energy from the gas", "definition": "The energy of the saddle less that of the reactants apart. It's negative where the saddle lies below the gas's level.", "eV": {"r²SCAN+rVV10": 0.61, "HSE06-D3(BJ)": 0.87, "rev-vdW-DF2": 0.59, "RPBE": 1.24, "ωB97M-V on a cluster": 0.93}, "agreement": "The slab's 3 methods with dispersion agree on the sign, and span 0.28 eV, or 46% of r²SCAN+rVV10's value. RPBE, without dispersion, has the same sign as r²SCAN+rVV10.", "zero_point_term_to_add_eV": {"r²SCAN+rVV10": 0.07}}, {"quantity": "reverse barrier", "definition": "The energy of the saddle less that of the path's end.", "eV": {"r²SCAN+rVV10": 1.75, "HSE06-D3(BJ)": 1.76, "rev-vdW-DF2": 1.55, "RPBE": 1.55, "ωB97M-V on a cluster": 1.97}, "agreement": "The slab's 3 methods with dispersion span 0.21 eV, or 12% of r²SCAN+rVV10's value.", "zero_point_term_to_add_eV": {"r²SCAN+rVV10": -0.02}}, {"quantity": "adsorption energy", "definition": "The energy of the adsorbed complex less that of the reactants apart. It's negative where the gas binds, before it reacts. Only places near the reacting sites were searched.", "eV": {"r²SCAN+rVV10": -0.98, "HSE06-D3(BJ)": -0.86, "rev-vdW-DF2": -0.88, "RPBE": -0.41, "ωB97M-V on a cluster": -0.86}, "agreement": "The slab's 3 methods with dispersion agree on the sign, and span 0.12 eV, or 12% of r²SCAN+rVV10's value. RPBE, without dispersion, has the same sign as r²SCAN+rVV10.", "zero_point_term_to_add_eV": {"r²SCAN+rVV10": 0.15}}, {"quantity": "reaction energy", "definition": "The energy of the products apart less that of the reactants apart. It's negative where the step releases energy. The surface after was relaxed from this path's end, and may not be in its lowest form.", "eV": {"r²SCAN+rVV10": -0.67, "HSE06-D3(BJ)": -0.5, "rev-vdW-DF2": -0.54, "RPBE": -0.17, "ωB97M-V on a cluster": -0.65}, "agreement": "The slab's 3 methods with dispersion agree on the sign, and span 0.17 eV, or 25% of r²SCAN+rVV10's value. RPBE, without dispersion, has the same sign as r²SCAN+rVV10.", "zero_point_term_to_add_eV": {"r²SCAN+rVV10": 0.01}}, {"quantity": "reaction energy before anything leaves", "definition": "The energy of the path's end less that of the reactants apart.", "eV": {"r²SCAN+rVV10": -1.14, "HSE06-D3(BJ)": -0.89, "rev-vdW-DF2": -0.96, "RPBE": -0.31, "ωB97M-V on a cluster": -1.05}, "agreement": "The slab's 3 methods with dispersion agree on the sign, and span 0.25 eV, or 22% of r²SCAN+rVV10's value. RPBE, without dispersion, has the same sign as r²SCAN+rVV10.", "zero_point_term_to_add_eV": {"r²SCAN+rVV10": 0.09}}, {"quantity": "desorption energy of what leaves", "definition": "The energy of the products apart less that of the path's end. It includes the surface's relaxation afterwards, and no barrier to it was searched for.", "eV": {"r²SCAN+rVV10": 0.47, "HSE06-D3(BJ)": 0.39, "rev-vdW-DF2": 0.42, "RPBE": 0.14, "ωB97M-V on a cluster": 0.39}, "agreement": "The slab's 3 methods with dispersion agree on the sign, and span 0.08 eV, or 17% of r²SCAN+rVV10's value. RPBE, without dispersion, has the same sign as r²SCAN+rVV10.", "zero_point_term_to_add_eV": {"r²SCAN+rVV10": -0.08}}], "rate_constants": {"about": "log₁₀ of rates in s⁻¹ over one saddle at one site, by harmonic transition-state theory. Each takes its method's energies, and r²SCAN+rVV10's quantum vibrations of the atoms that the zero-point terms cover, with those under 50 cm⁻¹ raised to that. The spread is that of the methods with dispersion. It isn't the whole error, since tunnelling, other paths, anharmonic motion and the other atoms' entropy are left out. None is given where a barrier is too low for the theory, or from a molecule that the method binds by under 3kT. They haven't been checked against measurements, and aren't rates of growth or etching.", "tables": [{"of": "From the adsorbed complex over the saddle. The molecule can desorb instead, so this doesn't rank gases by how readily they react.", "rates": [{"celsius": 25, "log10_per_second": {"r²SCAN+rVV10": -13.3, "HSE06-D3(BJ)": -15.6, "rev-vdW-DF2": -11.2, "RPBE": -14.2, "ωB97M-V on a cluster": -16.5}, "spread_in_decades": 5.3}, {"celsius": 250, "log10_per_second": {"r²SCAN+rVV10": -2.3, "HSE06-D3(BJ)": -3.6, "rev-vdW-DF2": -1.1, "RPBE": -2.8, "ωB97M-V on a cluster": -4.1}, "spread_in_decades": 3.0}, {"celsius": 600, "log10_per_second": {"r²SCAN+rVV10": 3.6, "HSE06-D3(BJ)": 2.8, "rev-vdW-DF2": 4.3, "RPBE": 3.3, "ωB97M-V on a cluster": 2.5}, "spread_in_decades": 1.8}]}, {"of": "Backwards from the path's end over the saddle. The molecule can desorb instead, so this doesn't rank gases by how readily they react.", "rates": [{"celsius": 25, "log10_per_second": {"r²SCAN+rVV10": -16.8, "HSE06-D3(BJ)": -17.0, "rev-vdW-DF2": -13.4, "RPBE": null, "ωB97M-V on a cluster": -20.6}, "spread_in_decades": 7.2}, {"celsius": 250, "log10_per_second": {"r²SCAN+rVV10": -4.1, "HSE06-D3(BJ)": -4.2, "rev-vdW-DF2": -2.2, "RPBE": null, "ωB97M-V on a cluster": -6.3}, "spread_in_decades": 4.1}, {"celsius": 600, "log10_per_second": {"r²SCAN+rVV10": 2.6, "HSE06-D3(BJ)": 2.5, "rev-vdW-DF2": 3.7, "RPBE": null, "ωB97M-V on a cluster": 1.3}, "spread_in_decades": 2.4}]}]}, "notes": ["A separate search over sites and conformers found no product of this equation alone that lies more than 0.05 eV below this path's."], "states": {"about": "All of these are r²SCAN+rVV10's, unless a key names another method. An atom's number is its place in the cell, and a bonded neighbour is any atom within about 1.3 times the sum of the covalent radii, which at a saddle can be a mere contact. Energies count from the surface before the step, with any arriving gas far away. An imaginary wavenumber is from DFT's curvature along a direction that the optimiser's model gave, so its size is roughly a lower limit. Stiff vibrations are the harmonic ones above 1300 cm⁻¹, of the atoms around the reacting bonds alone. A slab's gap and edges are those of the whole thin slab at its k-points, surface states and underside included, so they aren't the material's own. Those points omit Γ, so they can overstate even the slab's gap, and serve only to compare states. Where a molecule has no bound empty level, its LUMO is a state of its box. The dipole is the whole cell's, and is positive where its positive end is on top. Bader's charges are left out where their basins were doubtful, and on a slab with covalent bonds between like atoms, where their signs can mislead. Hirshfeld's are on another scale, and are usually several times smaller. ", "in_order": [{"state": "the surface before the step", "is": "a minimum", "lengths_Å": {"Ge49–Ge52": 2.51}, "stiff_vibrations_per_cm": [2065], "bonded_neighbours_Å": {"Ge49": "F80 1.77, Ge41 2.45, Ge42 2.45, Ge52 2.51", "Ge52": "H75 1.54, Ge45 2.45, Ge44 2.45, Ge49 2.51"}, "hirshfeld_charges_e": {"Ge49": 0.18, "Ge52": 0.06}, "gap_eV": {"r²SCAN+rVV10": 1.39, "HSE06-D3(BJ)": 1.75}, "band_edges_from_the_vacuum_eV": {"r²SCAN+rVV10": {"highest_filled": -5.22, "lowest_empty": -3.83}, "HSE06-D3(BJ)": {"highest_filled": -5.41, "lowest_empty": -3.66}}, "dipole_e_Å": -0.24}, {"state": "the first arriving gas", "is": "a molecule of HF", "lengths_Å": {"F81–H82": 0.92}, "stiff_vibrations_per_cm": [4055], "bonded_neighbours_Å": {"F81": "H82 0.92", "H82": "F81 0.92"}, "hirshfeld_charges_e": {"F81": -0.22, "H82": 0.22}, "homo_lumo_gap_eV": {"r²SCAN+rVV10": 9.72, "HSE06-D3(BJ)": 10.73}}, {"state": "the second arriving gas", "is": "a molecule of HF", "lengths_Å": {"F83–H84": 0.92}, "stiff_vibrations_per_cm": [4055], "bonded_neighbours_Å": {"F83": "H84 0.92", "H84": "F83 0.92"}, "hirshfeld_charges_e": {"F83": -0.22, "H84": 0.22}, "homo_lumo_gap_eV": {"r²SCAN+rVV10": 9.72, "HSE06-D3(BJ)": 10.73}}, {"state": "the adsorbed complex", "is": "a minimum off the path, the lowest that was found with the gas whole, which may lie at another site", "energy_eV": -0.98, "lengths_Å": {"F83–H82": 2.64, "F81–H82": 0.97, "F83–H84": 0.95, "H82–F80": 1.48, "F81–F80": 2.43}, "stiff_vibrations_per_cm": [2093, 3139, 3461], "bonded_neighbours_Å": {"F80": "Ge49 1.83", "F81": "H82 0.97", "H82": "F81 0.97", "F83": "H84 0.95", "H84": "F83 0.95"}, "hirshfeld_charges_e": {"F80": -0.19, "F81": -0.17, "H82": 0.14, "F83": -0.2, "H84": 0.14}, "gap_eV": {"r²SCAN+rVV10": 1.41, "HSE06-D3(BJ)": 1.77}, "dipole_e_Å": -0.34}, {"state": "the path's start", "is": "a minimum", "energy_eV": -0.51, "lengths_Å": {"Ge49–F81": 3.37, "F83–H82": 1.69, "Ge52–H84": 2.83, "F81–H82": 0.94, "F83–H84": 0.94, "Ge49–Ge52": 2.51}}, {"state": "the saddle", "is": "a saddle", "energy_eV": 0.61, "lengths_Å": {"Ge49–F81": 2.12, "F83–H82": 1.4, "Ge52–H84": 2.11, "F81–H82": 0.99, "F83–H84": 0.99, "Ge49–Ge52": 3.33}, "angles_deg": {"H82–F81–Ge49": 119, "Ge52–Ge49–F81": 84, "F81–H82–F83": 175, "H84–F83–H82": 95, "F83–H84–Ge52": 169, "Ge49–Ge52–H84": 77}, "stiff_vibrations_per_cm": [1898, 2556, 2976], "bonded_neighbours_Å": {"Ge49": "F80 1.79, F81 2.12, Ge41 2.44, Ge42 2.44", "Ge52": "H75 1.58, Ge44 2.44, Ge45 2.44", "F81": "H82 0.99, Ge49 2.12", "H82": "F81 0.99", "F83": "H84 0.99", "H84": "F83 0.99"}, "hirshfeld_charges_e": {"Ge49": 0.28, "Ge52": -0.05, "F81": -0.12, "H82": 0.14, "F83": -0.12, "H84": 0.11}, "gap_eV": {"r²SCAN+rVV10": 1.23, "HSE06-D3(BJ)": 1.6}, "dipole_e_Å": -0.11}, {"state": "the path's end", "is": "a minimum", "energy_eV": -1.14, "lengths_Å": {"Ge49–F81": 1.79, "F83–H82": 0.95, "Ge52–H84": 1.52, "F81–H82": 1.6, "F83–H84": 2.63, "Ge49–Ge52": 4.29}, "stiff_vibrations_per_cm": [2067, 2154, 3542], "bonded_neighbours_Å": {"Ge49": "F80 1.76, F81 1.79, Ge41 2.44, Ge42 2.44", "Ge52": "H84 1.52, H75 1.54, Ge44 2.43, Ge45 2.44", "F81": "Ge49 1.79", "H82": "F83 0.95", "F83": "H82 0.95", "H84": "Ge52 1.52"}, "hirshfeld_charges_e": {"Ge49": 0.33, "Ge52": 0.11, "F81": -0.19, "H82": 0.13, "F83": -0.2, "H84": -0.05}, "gap_eV": {"r²SCAN+rVV10": 1.47, "HSE06-D3(BJ)": 1.84}, "dipole_e_Å": -0.35}, {"state": "the surface after the step", "is": "a minimum", "lengths_Å": {"Ge49–F81": 1.75, "Ge52–H84": 1.53, "Ge49–Ge52": 4.26}, "stiff_vibrations_per_cm": [2064, 2136], "bonded_neighbours_Å": {"Ge49": "F81 1.75, F80 1.77, Ge42 2.44, Ge41 2.44", "Ge52": "H84 1.53, H75 1.54, Ge45 2.44, Ge44 2.44", "F81": "Ge49 1.75", "H84": "Ge52 1.53"}, "hirshfeld_charges_e": {"Ge49": 0.33, "Ge52": 0.11, "F81": -0.24, "H84": -0.05}, "gap_eV": {"r²SCAN+rVV10": 1.46, "HSE06-D3(BJ)": 1.83}, "band_edges_from_the_vacuum_eV": {"r²SCAN+rVV10": {"highest_filled": -5.26, "lowest_empty": -3.79}, "HSE06-D3(BJ)": {"highest_filled": -5.45, "lowest_empty": -3.62}}, "dipole_e_Å": -0.27}, {"state": "the leaving gas", "is": "a molecule of HF", "lengths_Å": {"F83–H82": 0.92}, "stiff_vibrations_per_cm": [4056], "bonded_neighbours_Å": {"H82": "F83 0.92", "F83": "H82 0.92"}, "hirshfeld_charges_e": {"H82": 0.22, "F83": -0.22}, "homo_lumo_gap_eV": {"r²SCAN+rVV10": 9.72, "HSE06-D3(BJ)": 10.73}}]}, "structures": {"about": "Positions in Å of the reacting groups and the atoms that hold them, with the vacuum along +z. The minima and saddles are r²SCAN+rVV10's. The slab is periodic in its plane, so two bonded atoms may be printed a cell apart.", "the path's start": "Ge41 4.30 4.15 14.00; Ge42 7.17 7.03 14.05; Ge44 6.99 1.47 13.99; Ge45 9.85 4.33 14.05; Ge49 6.19 5.12 15.23; Ge52 7.96 3.33 15.24; H75 8.24 2.86 16.70; F80 5.64 5.49 16.86; F81 8.52 5.78 17.57; H82 9.10 5.17 17.99; F83 9.91 3.71 18.30; H84 9.40 3.22 17.67", "the saddle": "Ge41 4.22 4.06 13.96; Ge42 7.25 7.10 13.96; Ge44 7.04 1.51 14.06; Ge45 9.80 4.27 14.06; Ge49 5.70 5.61 15.13; Ge52 8.04 3.27 15.42; H75 8.90 2.41 16.42; F80 4.46 6.85 15.54; F81 5.69 5.56 17.25; H82 6.38 5.02 17.72; F83 7.38 4.22 18.28; H84 7.68 3.84 17.42", "the path's end": "Ge41 4.22 4.12 13.99; Ge42 7.20 7.10 14.02; Ge44 7.02 1.44 14.02; Ge45 9.86 4.30 14.06; Ge49 5.56 5.75 15.21; Ge52 8.58 2.70 15.39; H75 9.61 1.68 15.91; F80 4.39 6.91 15.84; F81 6.12 5.13 16.80; H82 7.59 5.49 17.31; F83 8.50 5.72 17.45; H84 7.88 3.31 16.61"}, "notes_on_the_results": {"doubts": ["The path's start lies 0.47 eV above the adsorbed complex. No path up to it was converged, so a higher saddle may lie there."]}, "run_times": ["search for the step's paths with the learned potential PET-MAD and D3(BJ) (84 atoms): 2,404 s on 16 vCPUs (AMD EPYC).", "starts for a second search with the learned potential PET-MAD and D3(BJ) (84 atoms): 477 s on 8 vCPUs (AMD EPYC).", "searches for saddles and their ends with a learned potential, and not DFT (84 atoms): 88 s on one shared H100.", "single points on a second search's paths with the learned potential PET-MAD and D3(BJ) (84 atoms): 74 s on 4 vCPUs (AMD EPYC).", "search for the lowest product with the learned potential PET-MAD and D3(BJ), 2 runs (82 to 84 atoms): 185 to 277 s each on 16 vCPUs (AMD EPYC).", "first guesses at the step's saddles with the learned potential PET-MAD and D3(BJ) (82 atoms): 313 s on 16 vCPUs (AMD EPYC).", "relaxations with a learned potential, and not DFT (82 atoms): 29 s on one shared H100.", "checks of the proposed structures with the learned potential PET-MAD and D3(BJ) (82 atoms): 19 s on 8 vCPUs (AMD EPYC).", "single points of a molecule or a capped cluster in HSE06-D3(BJ), ωB97M-V, r²SCAN+rVV10, in a triple-zeta basis, in PySCF (23 atoms): 297 s on 16 vCPUs (AMD EPYC).", "single points of a molecule or a capped cluster in HSE06-D3(BJ), ωB97M-V, r²SCAN+rVV10, in a triple-zeta basis, in PySCF, 2 runs (2 atoms): 8 to 10 s each on 8 vCPUs (AMD EPYC, Intel Xeon).", "single points of a molecule or a capped cluster in HSE06-D3(BJ), ωB97M-V, r²SCAN+rVV10, in a triple-zeta basis, in PySCF, 4 runs (25 to 27 atoms): 303 to 332 s each on 32 vCPUs (AMD EPYC, Intel Xeon)."]}